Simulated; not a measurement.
{"formula": "Na2ScTiS4", "space_group": "P2/m", "property": "band gap", "method": {"name": "HSE06, without phonons or spin–orbit coupling", "program": "dft", "known_error": "In our tests on 44 magnetic insulators of 3d metals, HSE06 missed the measured gap, mostly an edge of absorption, by 0.7 eV on average, and was usually too wide."}, "notes": ["Whether the gap is direct is judged in the zone of the magnetic cell, which is twice as large as the crystal's primitive cell and folds its bands.", "HSE06 can hold up moments and open a false gap in a compound that is really a metal, as many with one d electron or a mixed valence are.", "The remaining notes are on the crystal's structure and ground state.", "r²SCAN can choose the wrong magnetic order, or give one to a crystal that really has none."], "caution": "The crystal's structure or ground state is in some doubt; see the notes after the results.", "values": {"band_gap_eV": 1.73, "gap_type": "indirect", "least_direct_gap_eV": 1.97, "sizes_of_the_largest_moments_within_atomic_spheres_μB": {"Ti": 0.82}}, "structure": {"cell": {"a": 6.4, "b": 3.691, "c": 6.896, "beta": 107.91}, "sites": [["Na", "1a", 0, 0, 0], ["Na", "1e", 0.5, 0.5, 0], ["Sc", "1f", 0, 0.5, 0.5], ["Ti", "1g", 0.5, 0, 0.5], ["S", "2m", 0.2454, 0, 0.7163], ["S", "2n", 0.268, 0.5, 0.2876]], "relaxed_in": "r²SCAN", "starting_structure": "a calculated one from the Alexandria database"}, "ground_state": {"method": "r²SCAN", "program": "dft", "energy_above_hull_meV_per_atom": 17, "band_gap_eV": 0.21, "magnetic_order": "antiferromagnetic"}, "notes_on_the_results": {"notes": ["The remaining notes are on the crystal's structure and ground state.", "Calculated moments can open a gap as narrow as this crystal's in one that is really a metal, as r²SCAN's do in TaSe₂, though a real gap may also be wider."]}, "run_times": {"this_property": ["HSE06 single point with band energies, 2 runs (16 atoms, 30 k-points, spin-polarised): 86 s (bands at 5 k-points) and 2.2 min (bands at 8 k-points) on 16 vCPUs (Intel Xeon)."]}}